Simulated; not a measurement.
{"formula": "YMg4Ir", "space_group": "Pmma", "property": "optical response and colour of a metal", "method": {"name": "r²SCAN", "program": "dft", "known_error": "In our tests on 21 metals, its reflectance near 633 nm missed the measured one by 4 percentage points in the median, but by 19 to 28 in copper, TiN and AuAl₂, and in an earlier test by 38 in VN."}, "notes": ["The spectrum is that of independent particles, without local fields or spin–orbit coupling. The free electrons' damping isn't calculated, but taken as 0.1 eV. The transitions between bands are smeared by 0.1 eV, and their lifetimes, which would smooth peaks and dips, are left out.", "A reflectance is a flat surface's at normal incidence, and the colour is that of its mirror reflection in daylight. They and ε are means over polarisations. The film is free-standing and has that mean ε, and the sunlight is AM1.5G. The sphere is far smaller than the wavelength, and a value for a range is a mean over photon energy. The dip is the lowest clear local minimum from 390 to 750 nm, and its place is only rough.", "The lowest plasmon is taken as the first energy at which ε₁ rises through zero with an ε₂ under 2, or under 5 if that zero is sharp. The strongest peak of energy loss can lie far higher. Over 8 eV ε₁ often grazes zero, so the plasmon can be many eV wide, and another zero could have counted. Its energy hasn't been tested against measurement."], "values": {"unscreened_plasma_energy_of_free_electrons_eV": 3.61, "least_unscreened_plasma_energy_over_polarisations_eV": 2.42, "polarisation_of_plasmon_and_onset": "along b", "lowest_plasmon_eV": 12.04, "interband_onset_eV": null, "reflectance_percent": {"450 nm": 50, "550 nm": 56, "633 nm": 65, "650 nm": 67}, "permittivity_at_633_nm": {"ε1": -9.5, "ε2": 13}, "dip_in_reflectance": {"wavelength_nm": 450, "reflectance_percent": 50}, "interband_ε2": {"0.5 eV": 61, "0.75 eV": 59, "1 eV": 44, "1.25 eV": 33, "1.5 eV": 24, "2 eV": 13, "3 eV": 12, "5 eV": 4.9}, "plasmonic_quality_−ε1/ε2_at_633_nm": 0.72, "colour_CIELAB": {"L*": 80, "a*": 3, "b*": 7, "C*": 8}, "sunlight_absorbed_by_an_opaque_piece_percent": 36, "daylight_through_a_10_nm_film_percent": 34, "width_of_hyperbolic_range_eV": 0.0, "absorption_of_a_small_sphere_in_water_um2_per_um3": {"400 to 700 nm": 22, "700 to 1350 nm": 4.6}, "mean_interband_ε2_from_800_to_2500_nm": 44}, "structure": {"cell": {"a": 8.459, "b": 4.286, "c": 7.319}, "sites": [["Y", "2e", 0.25, 0, 0.4092], ["Mg", "2a", 0, 0, 0], ["Mg", "2f", 0.25, 0.5, 0.0404], ["Mg", "4j", 0.0677, 0.5, 0.6964], ["Ir", "2e", 0.25, 0, 0.7844]], "relaxed_in": "r²SCAN", "starting_structure": "a guess, made by putting other elements into a known structure and scaling its cell"}, "ground_state": {"method": "r²SCAN", "program": "dft", "energy_above_hull_meV_per_atom": 42, "magnetic_order": "none"}, "notes_on_the_results": {"notes": ["The free electrons' plasma energy is 3.61 eV (3.8 along a, 4.3 along b and 2.4 along c). The plasmon is given for light polarised along b, where the crystal conducts best. With the transitions between bands, the lowest plasmon lies at 12.04 eV, where that polarisation's ε₁ rises through zero and ε₂, with the free electrons' part, is 0.69.", "For light polarised along b, the ε₂ of the transitions between bands is already over 1 at 0.3 eV, the lowest energy that is looked at, so no onset is given. A clear window, in which it stays under 1 just above the plasmon, is looked for only where the plasmon lies under 5 eV.", "At 633 nm, depending on the polarisation, it reflects 66% along a, 66% along b and 63% along c, a contrast of 4 points by the unrounded values.", "The absorption of a small sphere of it in water has no strong, clear peak between 0.5 and 5 eV, but rises to 109 μm² per μm³ by 5 eV. The sphere's plasmon needs ε₁ near −3.5 and a small ε₂.", "From 0.35 eV to 1.04 eV, ε₁ is negative for one polarisation and positive for another. But to count as hyperbolic it has to be larger in size than ε₂ in both, and no such range is 0.05 eV wide. Within that stretch it comes nearest at 0.53 eV, where ε is −28 + 68i along a, −39 + 70i along b and 21 + 68i along c."]}, "run_times": {"this_property": ["r²SCAN single point with independent-particle optics (12 atoms, 250 k-points, 165 bands, k·p interpolation between the k-points): 3.5 min on 4 vCPUs (AMD EPYC)."]}}